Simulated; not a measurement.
{"formula": "C8H12N6O6", "space_group": "P2_1/c", "property": "band gap", "method": {"name": "HSE06, without phonons or spin–orbit coupling, but for the values that name the coupling", "program": "dft", "known_error": ""}, "notes": ["Coordinates of k are in the reciprocal axes of the conventional cell."], "structure": {"cell": {"a": 3.478, "b": 9.424, "c": 17.15, "beta": 87.48}, "sites": [["C", "4e", 0.0122, 0.0808, 0.0738], ["C", "4e", 0.1473, 0.6473, 0.4958], ["C", "4e", 0.1497, 0.5675, 0.57], ["C", "4e", 0.2981, 0.0312, 0.3293], ["H", "4e", 0.1356, 0.5844, 0.7368], ["H", "4e", 0.0983, 0.6721, 0.8276], ["H", "4e", 0.3179, 0.1466, 0.2295], ["H", "4e", 0.3189, 0.5615, 0.9352], ["H", "4e", 0.4851, 0.1149, 0.4308], ["H", "4e", 0.4967, 0.2311, 0.3126], ["O", "4e", 0.0322, 0.1485, 0.1353], ["O", "4e", 0.2791, 0.7307, 0.9924], ["O", "4e", 0.2703, 0.6247, 0.6292], ["N", "4e", 0.1489, 0.5824, 0.7958], ["N", "4e", 0.3801, 0.146, 0.2866], ["N", "4e", 0.359, 0.0305, 0.4052]], "relaxed_in": "r²SCAN+rVV10", "starting_structure": "a measured one from the Crystallography Open Database"}, "values": {"band_gap_eV": 1.51, "gap_type": "direct", "valence_top_at": "Γ", "conduction_bottom_at": "Γ", "least_direct_gap_eV": 1.51, "band_gap_with_spin_orbit_eV": 1.51}, "ground_state": {"method": "r²SCAN+rVV10", "program": "dft", "energy_above_hull_meV_per_atom": 143, "band_gap_eV": 1.11, "magnetic_order": "none"}, "notes_on_the_results": {"notes": ["The conduction bands are as low at the zone-boundary point k = (0.5, 0, 0), to within 0.01 eV.", "Spin–orbit coupling doesn't change the gap in r²SCAN on this structure, and so is taken not to change HSE06's.", "The remaining notes are on the crystal's structure and ground state.", "Its volume ends 6% smaller than in the measured structure from which it began. The calculation leaves out thermal and zero-point expansion."]}, "run_times": {"this_property": ["HSE06 single point with band energies (64 atoms, 32 k-points, bands at 4 k-points): 42 s on 32 vCPUs (Intel Xeon).", "r²SCAN single point, 2 runs (64 atoms): 12 s (20 k-points) and 18 s (72 k-points) on 16 vCPUs (Intel Xeon).", "r²SCAN single point with band energies, 3 runs (64 atoms, 20 k-points): from 5 s (bands at 15 k-points) to 38 s (bands at 62 k-points) on 16 vCPUs, summing to 57 s.", "r²SCAN+SOC single point with band energies (64 atoms, 20 k-points, with a search for the band edges over many further k-points): 15 s on 16 vCPUs (AMD EPYC).", "Together these used 50 vCPU-minutes.", "Of these, the runs added for a study of the band edges with spin–orbit coupling (methods run: r²SCAN, r²SCAN+SOC) used 27 vCPU-minutes.", "A calculation may also rest on runs that weren't added for it."]}}